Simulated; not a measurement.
{"formula": "NaGa(TeO3)2", "space_group": "Pbca", "property": "spin–orbit splittings at the band edges", "method": {"name": "r²SCAN with spin–orbit coupling", "program": "dft", "known_error": "In our tests on 11 semiconductors with no atom heavier than tellurium, r²SCAN's split-off energies were typically 5% under the measured ones (in Carrier and Wei, arXiv:cond-mat/0403409), while its gaps are usually too narrow, and its spin splittings have had only one test against measurement (Sakano et al., arXiv:1205.3005)."}, "notes": ["The bands, and so the gap, were made self-consistent with spin–orbit coupling, with no atom moved.", "The crystal has an inversion, which with time reversal keeps every level twofold, so no band's spins are split.", "Coordinates of k are in the reciprocal axes of the conventional cell.", "The remaining notes are on the crystal's structure and ground state.", "The gap in r²SCAN is typically 20 to 30% too narrow, by our tests."], "structure": {"cell": {"a": 7.846, "b": 13.359, "c": 10.347}, "sites": [["Na", "8c", 0.1752, 0.1424, 0.2446], ["Ga", "8c", 0.193, 0.0195, 0.5027], ["Te", "8c", 0.0478, 0.0743, 0.7894], ["Te", "8c", 0.0794, 0.734, 0.9913], ["O", "8c", 0.0003, 0.0084, 0.6282], ["O", "8c", 0.0739, 0.7355, 0.812], ["O", "8c", 0.1286, 0.1629, 0.4752], ["O", "8c", 0.1325, 0.5409, 0.3765], ["O", "8c", 0.1805, 0.5463, 0.6601], ["O", "8c", 0.2346, 0.6274, 0.021]], "relaxed_in": "r²SCAN", "starting_structure": "a calculated one from the Materials Project"}, "values": {"r²SCAN_gap_without_the_coupling_eV": 3.6, "r²SCAN_gap_with_the_coupling_eV": 3.56, "valence_top_at": "near k = (0.08, 0, 0)", "conduction_bottom_at": "Γ", "valence_spin_splitting_meV": 0, "valence_spin_splitting_coefficient_α_eV_Å": 0, "conduction_spin_splitting_meV": 0, "conduction_spin_splitting_coefficient_α_eV_Å": 0}, "ground_state": {"method": "r²SCAN", "program": "dft", "energy_above_hull_meV_per_atom": 0, "magnetic_order": "none"}, "notes_on_the_results": {"notes": ["Without the coupling, neither edge is a threefold level that lies clear of the other bands, so no split-off energy is given."]}, "run_times": {"this_property": ["r²SCAN+SOC single point with band energies (80 atoms, 12 k-points, with a search for the band edges over many further k-points): 2.5 min on 16 vCPUs (Intel Xeon)."]}}